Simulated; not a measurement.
{"formula": "RaBiBS4", "space_group": "C2/m", "property": "effective masses", "method": {"name": "r²SCAN+rVV10 without spin–orbit coupling or phonons, as the bare bands' conductivity masses, averaged over each edge's carriers at 300 K", "program": "The DFT code and BoltzTraP2 26.3.1", "known_error": "Without spin–orbit coupling, masses in compounds of Tl, Pb, Bi, Po or At can be far off, and in our tests on two lead chalcogenides were about four times the measured ones or more."}, "notes": ["A carrier's mass is the harmonic mean over directions.", "The distance to the next band is the least at one k-point, among the states within 0.1 eV of the edge.", "Spin–orbit coupling on its heavy atoms can change the masses markedly.", "Coordinates of k are in the reciprocal axes of the conventional cell.", "The remaining notes are on the crystal's structure and ground state.", "Nearly all the compounds of Ra from which the hull is built are copies of like elements' compounds, so a missing competing phase is likelier than usual.", "Without spin–orbit coupling, the gap in r²SCAN+rVV10 of a compound of Pb, Bi or Po can be far wider than the real one, as it is in PbTe and Bi₂Te₃.", "With spin–orbit coupling a gap in r²SCAN+rVV10 is usually too narrow, so it needn't be nearer the real one than the gap without."], "structure": {"cell": {"a": 15.246, "b": 6.275, "c": 7.679, "beta": 101}, "sites": [["Ra", "4i", 0.1821, 0, 0.194], ["Bi", "4i", 0.4561, 0, 0.2431], ["B", "4i", 0.1016, 0, 0.6529], ["S", "4i", 0.0334, 0, 0.8185], ["S", "4i", 0.346, 0, 0.9548], ["S", "8j", 0.1362, 0.2489, 0.5685]], "relaxed_in": "r²SCAN+rVV10", "starting_structure": "a guess, made by putting other elements into another crystal's structure, with its cell estimated from like compounds, by learned potentials and a fit to DFT's volumes"}, "values": {"electron_mass_mₑ": 0.6, "electron_masses_by_direction_mₑ": {"along b": 0.2, "at 8° from c": 9.3, "at 8° from the normal to the bc plane": 29}, "electron_density_of_states_mass_mₑ": 3.3, "effective_density_of_conduction_states_at_300_K_per_cm3": 1.5e+20, "conduction_bottom_at": "zone-boundary point k = (0.5, 0.5, −0.5)", "distance_to_the_next_conduction_band_eV": 0.05, "hole_mass_mₑ": 1.2, "hole_masses_by_direction_mₑ": {"along b": 0.62, "at 5° from [10−1]": 1.3, "at 29° from the normal to the ab plane": 8.5}, "hole_density_of_states_mass_mₑ": 1.6, "effective_density_of_valence_states_at_300_K_per_cm3": 5.3e+19, "valence_top_at": "zone-boundary point k = (1, 0, 0)", "distance_to_the_next_valence_band_eV": 0.11}, "ground_state": {"method": "r²SCAN+rVV10", "program": "dft", "energy_above_hull_meV_per_atom": 0, "magnetic_order": "none"}, "run_times": {"this_property": ["r²SCAN+rVV10 single point with band energies, 6 runs (14 atoms, 30 k-points): from 26 s (bands at 50 k-points) to 86 s (bands at 269 k-points) on 16 vCPUs (Intel Xeon), summing to 5.4 min.", "r²SCAN+rVV10 single point with band energies (14 atoms, 30 k-points, bands at 1 k-point): 32 s on 4 vCPUs (Intel Xeon).", "BoltzTraP2, band interpolation and Boltzmann transport (14 atoms, 6 bands, 819 irreducible k-points): 30 s on 4 vCPUs (AMD EPYC).", "Together these used 90 vCPU-minutes."]}}